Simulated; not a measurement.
{"formula": "ZnSiSb2", "space_group": "I-42d", "property": "Pockels effect", "method": {"name": "r²SCAN perturbation theory for χ⁽²⁾, the Raman tensors and the Born charges, and r²SCAN+rVV10 finite displacements for the vibrations at Γ, in a clamped cell at 0 K and at low optical frequency", "program": "The DFT code, with our own scripts for combining those by Veithen, Gonze and Ghosez's formula", "known_error": "In our tests on three crystals whose gaps in r²SCAN are under 1.5 eV, CdSe's r was 0.9 times the measured one, GaAs's 1.4 times, and CuCl's had the wrong sign."}, "notes": ["r is in Voigt's notation, with x, y and z along a, b and c. Symmetry gives the entries that aren't listed, and all change sign in the inverted crystal.", "Each largest value is over all polarisations of the light and directions of the field. The field's sense, which isn't given, is the one that makes r positive, and its parts' signs follow that.", "A field E changes the refractive index n by −n³rE/2.", "The values leave out spin–orbit coupling.", "The remaining notes are on the crystal's structure and ground state.", "Without spin–orbit coupling, a narrow gap in r²SCAN+rVV10 of a compound of Sb, Te, Hg or Tl can be too wide as well as too narrow.", "With spin–orbit coupling a gap in r²SCAN+rVV10 is usually too narrow, so it needn't be nearer the real one than the gap without."], "structure": {"cell": {"a": 6.038, "c": 11.898}, "sites": [["Zn", "4a", 0, 0, 0], ["Si", "4b", 0, 0, 0.5], ["Sb", "8d", 0.2541, 0.25, 0.125]], "relaxed_in": "r²SCAN+rVV10", "starting_structure": "a calculated one from the Alexandria database"}, "values": {"largest_r_pm_per_V": 4.17, "largest_n3r_pm_per_V": 223, "largest_n3r_over_the_permittivity_along_the_field_pm_per_V": 14.9, "of_the_largest_r": {"light_polarised": "at θ = 57° from z and φ = 45° from x", "field": "at θ = 50° from z and φ = 45° from x", "electrons_part_pm_per_V": 4.77, "ions_part_pm_per_V": -0.6, "clamped_permittivity_along_the_field": 14.9, "vibrations_that_give_most": [{"frequency_cm-1": 329, "part_pm_per_V": -0.15, "kinetic_energy": "82% on Si and 18% on Sb"}, {"frequency_cm-1": 180, "part_pm_per_V": -0.13, "kinetic_energy": "77% on Zn and 20% on Sb"}, {"frequency_cm-1": 346, "part_pm_per_V": -0.12, "kinetic_energy": "86% on Si and 14% on Sb"}]}, "r_pm_per_V": {"r63": -3.79, "r41": -3.51}, "electrons_parts_pm_per_V": {"r63": -4.2, "r41": -4.1}, "ions_parts_pm_per_V": {"r63": 0.41, "r41": 0.6}, "refractive_indices_for_light_polarised": {"across c": 3.754, "along c": 3.8}}, "ground_state": {"method": "r²SCAN+rVV10", "program": "dft", "energy_above_hull_meV_per_atom": 40, "magnetic_order": "none"}, "notes_on_the_results": {"notes": ["The electrons' response keeps r²SCAN's own gap, which is about 0.9 eV on its k-mesh, though a mesh can miss the band edges. The cell is clamped, as above its acoustic resonances, so the part that a piezoelectric strain adds is left out.", "The product n³r is largest for about the same light and field as r.", "The ratio of n³r to the clamped permittivity along the field is largest for about the same light and field as r."]}, "run_times": {"this_property": ["r²SCAN DFPT Raman tensors and χ⁽²⁾ with their ground state (8 atoms, 4×4×4 k-mesh, 9×9×9 k-mesh for the density and further k-points of its own for the field's response): 15 min on 16 vCPUs (AMD EPYC).", "r²SCAN+rVV10 finite-difference Γ-point phonons with their ground state (8 atoms, 5×5×5 k-mesh): 45 s on 16 vCPUs (AMD EPYC).", "r²SCAN DFPT permittivity and Born charges with their ground state (8 atoms, 5×5×5 k-mesh, 9×9×9 k-mesh for the density and further k-points of its own for the field's response): 1.9 min on 16 vCPUs (AMD EPYC).", "Together these used 4.8 vCPU-hours."]}}